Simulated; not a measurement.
{"formula": "Sr(OH)2", "space_group": "Pnma", "property": "the cohesive energy", "method": {"name": "diffusion Monte Carlo on cohesion, starting from the crystal as relaxed in r²SCAN", "program": "QMCPACK 4.4.0; Quantum ESPRESSO 7.5", "as_run": ["QMCPACK calculated the energy by diffusion Monte Carlo, with the nodes of LDA's orbitals, for the structure that r²SCAN relaxed, and moved no atom."], "by_quantity": ["cohesive energy: diffusion Monte Carlo"], "in_general": "Fixed-node diffusion Monte Carlo on LDA's orbitals with ccECP pseudopotentials, extrapolated from two supercells and two time steps, without vibrations or spin–orbit coupling. In our tests this set-up missed twelve simple crystals' measurements without zero-point energy (Goldzak et al., 2022) by 0.05 eV per atom on average and 0.12 at most. r²SCAN's average was 0.06. This set-up missed some compounds of Ti or later groups' metals by up to 0.8. Quantum ESPRESSO gives the crystal's orbitals and size corrections, and QMCPACK its energy. The free atoms are QMCPACK's on PySCF's orbitals, or PySCF's alone for H, Li, Be, Na and Mg. Our own scripts extrapolate the energies.", "caveats": ["The error is that of the walks' statistics and of the extrapolation from two supercells to an endless crystal, with an allowance for the fixed nodes and the pseudopotentials. That allowance, 0.06 eV per atom, mostly cancels between two forms of one formula. But a run scatters by about 0.02, or about its statistical error where that is larger, and such scatter doesn't cancel."]}, "notes": ["QMCPACK calculated the energy by diffusion Monte Carlo, with the nodes of LDA's orbitals, for the structure that r²SCAN relaxed, and moved no atom.", "The error is that of the walks' statistics and of the extrapolation from two supercells to an endless crystal, with an allowance for the fixed nodes and the pseudopotentials. That allowance, 0.06 eV per atom, mostly cancels between two forms of one formula. But a run scatters by about 0.02, or about its statistical error where that is larger, and such scatter doesn't cancel. The statistical error is a chosen aim, which longer walks would lower."], "values": {"cohesive_energy_by_diffusion_Monte_Carlo_in_eV_per_atom": 4.39, "correction_by_diffusion_Monte_Carlo_to_the_cohesive_energy_in_eV_per_atom": -0.01}, "structure": {"cell": {"a": 9.833, "b": 3.915, "c": 6.041}, "sites": [["Sr", "4c", 0.1602, 0.25, 0.102], ["O", "4c", 0.3737, 0.25, 0.8706], ["O", "4c", 0.3939, 0.25, 0.3473], ["H", "4c", 0.4093, 0.25, 0.1885], ["H", "4c", 0.4717, 0.25, 0.8718]], "relaxed_in": "r²SCAN", "starting_structure": "a calculated one from the Materials Project"}, "notes_on_the_results": {"notes": ["Cohesive energy by diffusion Monte Carlo: 4.39 ± 0.07 eV per atom, from free atoms with the same pseudopotentials, without zero-point motion.", "r²SCAN itself gives 4.40 eV per atom, so the correction by diffusion Monte Carlo is −0.01 ± 0.07.", "The walks were in supercells of 40 and 120 atoms at a time step of 0.025 Ha⁻¹, and in the smaller at 0.05 too. Their cohesive energies were first corrected in LDA, by −0.001 and −0.001 eV per atom for their k-points, and by −0.162 and −0.054 for their size, after Kwee, Zhang and Krakauer (2008). The extrapolation to an endless crystal then changes the larger's by +0.018, and that to no time step by −0.041. The walks' statistics alone give an error of 0.020."], "on_the_method": {"uncertainty_of_the_calculation": {"cohesive energy": "0.07 eV per atom"}}}, "run_times": {"this_calculation": ["Quantum ESPRESSO, LDA ground states without and with the KZK finite-size correction (20 atoms, 48 k-points, 420 Ry cutoff): 6.1 min on 32 vCPUs (AMD EPYC)."]}}